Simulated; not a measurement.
{"formula": "Sr2AgGa2", "space_group": "C2/m", "property": "Bader charges", "method": {"name": "r²SCAN, with Bader's analysis of the density", "program": "our DFT code", "known_error": "In our tests on over 100 crystals, our DFT code's and VASP's mean charges of an element differed by 0.01 e in the median, and by about 0.3 e at most, in perchlorates, where our DFT code's match a calculation with all the electrons."}, "notes": ["Sites are numbered by element in the order of the structure's list, and are given only where an element's atoms differ by 0.05 e or more.", "A Bader charge is not an oxidation state: in a salt it's usually smaller, and in an alloy it also counts how the atoms share the space.", "Our own script averages the atoms' charges, and gives any maximum of the density on a bond between two like atoms of a non-metal or metalloid to those atoms.", "Electrons between the atoms, as in an electride, count as an atom's unless the density has a maximum there."], "structure": {"cell": {"a": 11.14, "b": 4.785, "c": 11.558, "beta": 116.94}, "sites": [["Sr", "4i", 0.0897, 0, 0.3862], ["Sr", "4i", 0.3044, 0, 0.8392], ["Ag", "4i", 0.3976, 0, 0.1599], ["Ga", "4i", 0.0632, 0, 0.9337], ["Ga", "4i", 0.3933, 0, 0.3959]], "relaxed_in": "r²SCAN", "starting_structure": "a calculated one from the Alexandria database"}, "values": {"mean_charges_e": {"Sr": 1.33, "Ag": -0.81, "Ga": -0.92}, "charges_of_unlike_sites_e": {"Sr1": 1.29, "Sr2": 1.36, "Ga1": -0.62, "Ga2": -1.22}, "mean_basin_volumes_Å3": {"Sr": 21.7, "Ag": 29.0, "Ga": 32.5}}, "ground_state": {"method": "r²SCAN", "program": "our DFT code", "energy_above_hull_meV_per_atom": 57, "magnetic_order": "none"}, "run_times": {"this_property": ["Our DFT code, r²SCAN single point with Bader charges (10 atoms, 450 k-points): 17 s on 16 vCPUs (AMD EPYC)."]}}